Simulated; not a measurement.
{"formula": "Mg5Zn2Sn", "space_group": "I4/mcm", "property": "optical response and colour of a metal", "method": {"name": "r²SCAN", "program": "dft", "known_error": "In our tests on 21 metals, its reflectance near 633 nm missed the measured one by 4 percentage points in the median, but by 19 to 28 in copper, TiN and AuAl₂, and in an earlier test by 38 in VN."}, "notes": ["The spectrum is that of independent particles, without local fields or spin–orbit coupling. The free electrons' damping isn't calculated, but taken as 0.1 eV. The transitions between bands are smeared by 0.1 eV, and their lifetimes, which would smooth peaks and dips, are left out.", "A reflectance is a flat surface's at normal incidence, and the colour is that of its mirror reflection in daylight. They and ε are means over polarisations. The film is free-standing and has that mean ε, and the sunlight is AM1.5G. The sphere is far smaller than the wavelength, and a value for a range is a mean over photon energy. The dip is the lowest clear local minimum from 390 to 750 nm, and its place is only rough.", "The lowest plasmon is taken as the first energy at which ε₁ rises through zero with an ε₂ under 2, or under 5 if that zero is sharp. The strongest peak of energy loss can lie far higher. Over 8 eV ε₁ often grazes zero, so the plasmon can be many eV wide, and another zero could have counted. Its energy hasn't been tested against measurement."], "values": {"unscreened_plasma_energy_of_free_electrons_eV": 5.36, "least_unscreened_plasma_energy_over_polarisations_eV": 5.2, "polarisation_of_plasmon_and_onset": "none, as they are those of the mean ε", "lowest_plasmon_eV": 12.08, "interband_onset_eV": null, "reflectance_percent": {"450 nm": 75, "550 nm": 76, "633 nm": 77, "650 nm": 77}, "permittivity_at_633_nm": {"ε1": -23, "ε2": 22}, "dip_in_reflectance": {"wavelength_nm": 470, "reflectance_percent": 74}, "interband_ε2": {"0.5 eV": 106, "0.75 eV": 83, "1 eV": 74, "1.25 eV": 41, "1.5 eV": 32, "2 eV": 21, "3 eV": 9.6, "5 eV": 1.8}, "plasmonic_quality_−ε1/ε2_at_633_nm": 1.0, "colour_CIELAB": {"L*": 90, "a*": 0, "b*": 1, "C*": 1}, "sunlight_absorbed_by_an_opaque_piece_percent": 22, "daylight_through_a_10_nm_film_percent": 18, "width_of_hyperbolic_range_eV": 0.0, "absorption_of_a_small_sphere_in_water_um2_per_um3": {"400 to 700 nm": 10, "700 to 1350 nm": 2.4}, "mean_interband_ε2_from_800_to_2500_nm": 64}, "structure": {"cell": {"a": 7.028, "c": 13.538}, "sites": [["Mg", "4c", 0, 0, 0], ["Mg", "16l", 0.1672, 0.6672, 0.1411], ["Zn", "8h", 0.3748, 0.8748, 0], ["Sn", "4a", 0, 0, 0.25]], "relaxed_in": "r²SCAN", "starting_structure": "a calculated one from the Alexandria database"}, "ground_state": {"method": "r²SCAN", "program": "dft", "energy_above_hull_meV_per_atom": 74, "magnetic_order": "none"}, "notes_on_the_results": {"notes": ["The free electrons' plasma energy is 5.36 eV (5.2 across c and 5.7 along c). With the transitions between bands, the lowest plasmon lies at 12.08 eV, where the mean ε₁ rises through zero and ε₂, with the free electrons' part, is 0.22.", "The mean ε₂ of the transitions between bands is already over 1 at 0.3 eV, the lowest energy that is looked at, so no onset is given. A clear window, in which it stays under 1 just above the plasmon, is looked for only where the plasmon lies under 5 eV.", "The absorption of a small sphere of it in water has no strong, clear peak between 0.5 and 5 eV, but rises to 154 μm² per μm³ by 5 eV. The sphere's plasmon needs ε₁ near −3.5 and a small ε₂."]}, "run_times": {"this_property": ["r²SCAN single point with independent-particle optics (16 atoms, 200 k-points, 100-point k-mesh for the optics, 188 bands, k·p interpolation between the k-points): 2.8 min on 4 vCPUs (Intel Xeon)."]}}